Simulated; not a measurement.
{"formula": "Mn3Fe", "space_group": "Cmmm", "property": "magnetic ground state among collinear orders", "method": {"name": "r²SCAN", "program": "dft", "known_error": "On metals of V to Ni other than oxides and halides in our tests, it told rightly whether a magnet has a net moment or is an antiferromagnet in 82 of 96, made strong magnets' net moments 14% too large on average, and gave moments to 13 of 22 that have no magnetic order. Its competing phases and elements may have used any of our builds. Put on one zero, their energies agreed within 0.13 meV per atom in nine of ten, but about one magnetic run in fifty ended in another state."}, "notes": ["The moments are spins alone, and a site's is that within a sphere whose radius is about 0.4 of its atom's shortest bond.", "A label such as Mn1 counts that element's sites, in the structure's order.", "r²SCAN puts the magnetic metals Cr, Fe and Co too low in energy beside many of their compounds, so one that has been made can seem unstable, most of all where that element is among its competing phases.", "Plain r²SCAN's moments in the antiferromagnetic metals that we tested were about right where the measured ones are large, but 1 to 2 μB too high where those are about 2 μB or less. Plain r²SCAN also gives moments, small or large, to many metals that have no magnetic order.", "r²SCAN's large moments on Mn made several metals' volumes over 5% too large in our tests."], "caution": "Some of these results are doubtful; see the notes after them.", "values": {"magnetic_order": "antiferromagnetic", "kind_of_order_is_decided_in_this_method": true, "net_moment_μB_per_formula_unit": 0.0, "site_moments_μB": {"Mn1": [3.45, -3.45], "Mn2": [3.5, -3.5], "Fe": [2.89, -2.89]}, "list_of_orders": [{"order": "the ground state's order (spins opposed in none of the Mn1–Mn1 pairs at 2.71 Å, none of the Mn2–Mn2 pairs at 2.72 Å, none of the Fe–Mn1 pairs at 2.73 Å and half of the Mn1–Mn2 pairs at 2.73 Å)", "energy_meV_per_magnetic_atom": -96}, {"order": "spins opposed in all of the Mn1–Mn1 pairs at 2.71 Å, all of the Mn2–Mn2 pairs at 2.72 Å, all of the Fe–Mn1 pairs at 2.73 Å and half of the Mn1–Mn2 pairs at 2.73 Å", "energy_meV_per_magnetic_atom": -66}, {"order": "spins opposed in none of the Mn1–Mn1 pairs at 2.71 Å, none of the Mn2–Mn2 pairs at 2.72 Å, all of the Fe–Mn1 pairs at 2.73 Å and all of the Mn1–Mn2 pairs at 2.73 Å", "energy_meV_per_magnetic_atom": -61}, {"order": "parallel spins", "energy_meV_per_magnetic_atom": 0}, {"order": "Fe opposed to Mn (spins opposed in none of the Mn1–Mn1 pairs at 2.71 Å, none of the Mn2–Mn2 pairs at 2.72 Å, all of the Fe–Mn1 pairs at 2.73 Å and none of the Mn1–Mn2 pairs at 2.73 Å)", "energy_meV_per_magnetic_atom": 128}]}, "structure": {"cell": {"a": 5.342, "b": 7.576, "c": 2.67}, "sites": [["Mn", "2a", 0, 0, 0], ["Mn", "4f", 0.25, 0.25, 0.5], ["Fe", "2b", 0.5, 0, 0]], "relaxed_in": "r²SCAN", "starting_structure": "a calculated one from the Alexandria database"}, "ground_state": {"method": "r²SCAN", "program": "dft", "energy_above_hull_meV_per_atom": 93}, "notes_on_the_results": {"notes": ["By their coarse meshes of k-points, the list's energies can be several meV off.", "Another structure of this formula, one built by analogy with a form of FeNi₃, in space group P4/mmm, lies 43 meV per atom below the crystal.", "Spins are opposed in half of the Fe–Mn2 pairs at 2.67 Å and in half of the Mn1–Mn2 pairs at 2.67 Å. The spins form (010) layers 1.9 Å apart, two up and two down.", "This is the lowest state found from 23 collinear starts. The list's distances and energies, per Mn or Fe atom, are from rougher runs with fewer k-points, on the structure relaxed from parallel spins. With the two compared states relaxed and with the full k-points, this state lies 118 meV per Mn or Fe atom below parallel spins. The list leaves out further states, from −55 up.", "In its magnetic order, a distortion shifts atoms by up to 0.06 Å, which is averaged out in the structure that is given."]}}